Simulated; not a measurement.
{"formula": "NaBi2US6", "space_group": "R3", "property": "orbital make-up of the electronic states", "method": {"name": "r²SCAN+rVV10, with Löwdin's projections of the states", "program": "our DFT code", "known_error": "In our tests on 61 crystals, our DFT code and VASP agreed within 0.05 eV on a centre and 1 point on a share nine times in ten, but another choice of orbitals often changes a share by 10 to 60% of itself, and typically moves a centre by 0.1 eV, or by 0.3 for an early metal's d and 0.7 for a metal's p."}, "notes": ["Our DFT code projects the states on free atoms' orbitals, made orthogonal by Löwdin's method, and our own script averages over energy, so counts and shares are approximate.", "A shell's centre is the mean energy of the middle 80% of its filled states, over all its element's atoms, and its marks are the means around their 10% and 90% points. Its count includes its share of the bonds, so a formally empty shell has one too.", "Energies are from the valence-band top, and states are counted down to −12 eV, or −17 for Bi 6s, Bi 6p, U 6d and S 3p. A shell may have gaps between its marks, so its centre is a mean and needn't be a level. Weight in a distant band can pull a mark far out, and the centre too.", "In reality the 5f states of U are much changed by spin–orbit coupling and by correlation, which are left out, so their figures are only a rough guide.", "The shares of the highest filled and the lowest empty state are means over any states that are degenerate with them. Those within 0.3 eV can differ, since a flatter band nearby can outweigh that state.", "The rest of the states lies in shells that aren't named, such as most elements' outer s, or in no orbital, as between the atoms. Most metals' empty p shells aren't projected on, so their neighbours' counts and shares take in part of that weight.", "The d shell of U is wide enough to take in part of the neighbours' states, so its weight in the filled states can be too high.", "These states are calculated without spin–orbit coupling, which would split Bi 6p.", "The remaining notes are on the crystal's structure and ground state.", "A partly filled 5f shell has several states in r²SCAN, and a calculation can end in one that is up to 0.1 eV per atom above the lowest, with another gap and another ranking of the magnetic orders.", "The ground state's moments on uranium are the spins alone, without the orbital moments that spin–orbit coupling brings. The real moments on uranium, and their order, may be quite different, or they may vanish.", "r²SCAN puts the filled 5f levels of uranium too high and the empty ones too low, so the real gap may be much wider than r²SCAN's.", "The ground state's two gaps alone don't show whether spin–orbit coupling has inverted the bands.", "With spin–orbit coupling a gap in r²SCAN+rVV10 is usually too narrow, unless the bands are inverted, so it needn't be nearer the real one than the gap without.", "r²SCAN+rVV10 can choose the wrong magnetic order, or give one to a crystal that really has none."], "caution": "The crystal's structure or ground state is in some doubt; see the notes after the results.", "values": {"filled_shells": {"Bi 6s": {"electrons_per_atom": 1.9, "centre_eV": -9.94, "lower_mark_eV": -13.1, "upper_mark_eV": -2.7}, "Bi 6p": {"electrons_per_atom": 2.1, "centre_eV": null, "lower_mark_eV": null, "upper_mark_eV": -2.0}, "U 6d": {"electrons_per_atom": 2.6, "centre_eV": null, "lower_mark_eV": null, "upper_mark_eV": -1.3}, "U 5f": {"electrons_per_atom": 2.8, "centre_eV": -0.82, "lower_mark_eV": -2.3, "upper_mark_eV": 0.0}, "S 3p": {"electrons_per_atom": 4.6, "centre_eV": -2.03, "lower_mark_eV": -3.9, "upper_mark_eV": -0.8}}, "shares_within_0.3_eV_of_the_valence_band_top_percent": {"U 5f": 91, "S 3p": 7, "Bi 6s": 1, "the rest": 1}, "shares_within_0.3_eV_of_the_conduction_band_bottom_percent": {"U 5f": 69, "S 3p": 20, "Bi 6p": 5, "U 6d": 1, "the rest": 4}, "shares_of_the_highest_filled_state_percent": {"U 5f": 88, "S 3p": 9, "Bi 6s": 2, "the rest": 1}, "shares_of_the_lowest_empty_state_percent": {"U 5f": 66, "S 3p": 20, "Bi 6p": 6, "U 6d": 3, "the rest": 5}, "other_spins_edge_below_the_valence_band_top_eV": 0.1, "other_spins_edge_above_the_conduction_band_bottom_eV": 0.36, "top_and_bottom_have_opposite_spins": false}, "structure": {"cell": {"a": 6.979, "c": 18.47}, "sites": [["Na", "3a", 0, 0, 0], ["Bi", "3a", 0, 0, 0.1995], ["Bi", "3a", 0, 0, 0.707], ["U", "3a", 0, 0, 0.5108], ["S", "9b", 0.0036, 0.6349, 0.7704], ["S", "9b", 0.0409, 0.3754, 0.2678]], "relaxed_in": "r²SCAN+rVV10", "starting_structure": "a calculated one from the Alexandria database"}, "ground_state": {"method": "r²SCAN+rVV10", "program": "our DFT code", "energy_above_hull_meV_per_atom": 52, "magnetic_order": "ferromagnetic", "kind_of_order_is_decided_in_this_method": false}, "notes_on_the_results": {"notes": ["Part of Bi 6p lies far down, among the s bands, which pull its lower mark down to −11.6 eV, and can pull its centre too, which comes out at −4.31 eV, so neither is given as a value.", "Part of U 6d lies far down, among the s bands, which pull its lower mark down to −12.3 eV, and can pull its centre too, which comes out at −4.65 eV, so neither is given as a value.", "The remaining notes are on the crystal's structure and ground state.", "The magnetic order is undecided, since the lowest states are too close to rank with confidence.", "The gap depends on the order: in r²SCAN+rVV10 and on the same k-points, another state, with opposed spins and no net moment, has a gap that is 0.06 eV wider."]}, "run_times": {"this_property": ["Our DFT code, r²SCAN+rVV10 single point with density of states (10 atoms, 5×5×5 k-mesh, 10×10×10 k-mesh for the density of states, spin-polarised): 2.2 min on 16 vCPUs (Intel Xeon)."]}}